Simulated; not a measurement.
{"formula": "CoGaSn", "space_group": "I4/mmm", "property": "Bader charges", "method": {"name": "r²SCAN, with Bader's analysis of the density", "program": "our DFT code", "known_error": "In our tests on over 100 crystals, our DFT code's and VASP's mean charges of an element differed by 0.01 e in the median, and by about 0.3 e at most, in perchlorates, where our DFT code's match a calculation with all the electrons."}, "notes": ["A Bader charge is not an oxidation state: in a salt it's usually smaller, and in an alloy it also counts how the atoms share the space.", "Our own script averages the atoms' charges, and gives any maximum of the density on a bond between two like atoms of a non-metal or metalloid to those atoms.", "Electrons between the atoms, as in an electride, count as an atom's unless the density has a maximum there.", "The values leave out spin–orbit coupling.", "The remaining notes are on the crystal's structure and ground state.", "r²SCAN puts the magnetic metals Cr, Fe and Co too low in energy beside many of their compounds, so one that has been made can seem unstable, most of all where that element is among its competing phases. r²SCAN puts grey tin, the reference for Sn, about 0.1 eV per atom too far below white tin, the metal (against the real difference in Mehl et al., arXiv:2010.07168). So a metal's formation energy can be about 0.1 eV too high for each Sn atom, as our fit to measured intermetallics also finds, with a wide scatter. That changes its energy above the hull only where elemental Sn is a competing phase."], "caution": "The crystal's structure or ground state is in some doubt; see the notes after the results.", "structure": {"cell": {"a": 3.912, "c": 12.564}, "sites": [["Co", "4e", 0, 0, 0.1113], ["Ga", "4c", 0, 0.5, 0], ["Sn", "4e", 0, 0, 0.3173]], "relaxed_in": "r²SCAN", "starting_structure": "a calculated one from the Alexandria database"}, "values": {"mean_charges_e": {"Co": -0.42, "Ga": 0.17, "Sn": 0.25}, "mean_basin_volumes_Å3": {"Co": 13.7, "Ga": 13.5, "Sn": 20.9}}, "ground_state": {"method": "r²SCAN", "program": "our DFT code", "energy_above_hull_meV_per_atom": 165, "magnetic_order": "antiferromagnetic"}, "notes_on_the_results": {"notes": ["The remaining notes are on the crystal's structure and ground state.", "DFT often gives a metal weak moments that the real one lacks, so this one's may not be real."]}, "run_times": {"this_property": ["Our DFT code, r²SCAN single point with Bader charges (12 atoms, 588 k-points, spin-polarised): 38 s on 16 vCPUs (AMD EPYC)."]}}